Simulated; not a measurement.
{"formula": "Al2S3", "space_group": "Fddd", "property": "orbital make-up of the electronic states", "method": {"name": "r²SCAN, with Löwdin's projections of the states", "program": "our DFT code", "known_error": "In our tests on 61 crystals, our DFT code and VASP agreed within 0.05 eV on a centre and 1 point on a share nine times in ten, but another choice of orbitals often changes a share by 10 to 60% of itself, and typically moves a centre by 0.1 eV, or by 0.3 for an early metal's d and 0.7 for a metal's p."}, "notes": ["Our DFT code projects the states on free atoms' orbitals, made orthogonal by Löwdin's method, and our own script averages over energy, so counts and shares are approximate.", "A shell's centre is the mean energy of the middle 80% of its filled states, over all its element's atoms, and its marks are the means around their 10% and 90% points. Its count includes its share of the bonds, so a formally empty shell has one too.", "Energies are from the valence-band top, and states are counted down to −17 eV. A shell may have gaps between its marks, so its centre is a mean and needn't be a level. Weight in a distant band can pull a mark far out, and the centre too.", "The shares of the highest filled and the lowest empty state are means over any states that are degenerate with them. Those within 0.3 eV can differ, since a flatter band nearby can outweigh that state.", "The remaining notes are on the crystal's structure and ground state.", "The gap in r²SCAN is typically 20 to 30% too narrow, by our tests."], "caution": "Some of these results are doubtful; see the notes after them.", "structure": {"origin_choice": 2, "cell": {"a": 6.937, "b": 9.918, "c": 20.822}, "sites": [["Al", "16g", 0.125, 0.125, 0.0473], ["Al", "16g", 0.125, 0.125, 0.3749], ["S", "16e", 0.3725, 0.125, 0.125], ["S", "32h", 0.1178, 0.3625, 0.2049]], "relaxed_in": "r²SCAN", "starting_structure": "a calculated one from the Open Quantum Materials Database"}, "values": {"filled_shells": {"Al 3p": {"electrons_per_atom": 1.7, "centre_eV": null, "lower_mark_eV": null, "upper_mark_eV": -1.7}, "S 3p": {"electrons_per_atom": 4.7, "centre_eV": -2.56, "lower_mark_eV": -5.5, "upper_mark_eV": -0.6}}, "shares_within_0.3_eV_of_the_valence_band_top_percent": {"S 3p": 94, "Al 3p": 4, "the rest": 2}, "shares_within_0.3_eV_of_the_conduction_band_bottom_percent": {"S 3p": 26, "Al 3p": 9, "the rest": 66}, "shares_of_the_highest_filled_state_percent": {"S 3p": 95, "Al 3p": 4, "the rest": 1}, "shares_of_the_lowest_empty_state_percent": {"S 3p": 28, "Al 3p": 5, "the rest": 67}}, "ground_state": {"method": "r²SCAN", "program": "our DFT code", "energy_above_hull_meV_per_atom": 56, "magnetic_order": "none"}, "notes_on_the_results": {"notes": ["Part of Al 3p lies far down, among the s bands, which pull its lower mark down to −13.3 eV, and can pull its centre too, which comes out at −6.76 eV, so neither is given as a value.", "The rest of the states lies in shells that aren't named, such as most elements' outer s, or in no orbital, as between the atoms. At the conduction-band bottom it is so large that the named shells are a poor description.", "The remaining notes are on the crystal's structure and ground state.", "The crystal lies 56 meV per atom above another structure of this formula, one from the Materials Project in space group I4_1/amd."]}, "run_times": {"this_property": ["Our DFT code, r²SCAN single point with density of states (20 atoms, 5×5×5 k-mesh, 10×10×10 k-mesh for the density of states): 37 s on 16 vCPUs (Intel Xeon)."]}}